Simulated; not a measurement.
{"formula": "Cu2HgGeS4", "space_group": "Pmn2_1", "property": "point defect", "of": {"defect": "Ge on Cu's site"}, "method": {"name": "HSE06 supercell at one k-point, with the atoms held where r²SCAN left them after a search in PBEsol, and corrected for its size", "program": "VASP 6.6.1, with our DFT code for the band gap and the permittivities, and pydefect 0.10.1 for the correction", "known_error": "This sort of defect wasn't checked systematically, but donors' levels deeper than 0.1 eV were 0.3 eV from measured ones on average, and anion vacancies' 0.5 eV."}, "notes": ["Only the nearest neighbours are listed, so longer bonds may be left out.", "The remaining notes are on the crystal's structure and ground state.", "r²SCAN puts Cu's and Ag's filled d levels too high, so such a compound's gap is typically 0.6 to 1.1 eV too narrow, and can close."], "caution": "Some of these results are doubtful; see the notes after them.", "values": {"host_band_gap_eV": 1.19, "stable_charges": null, "transition_levels": [{"charges": "+3/+1", "above_valence_band_eV": 0.17, "below_conduction_band_eV": 1.02}, {"charges": "+1/0", "above_valence_band_eV": null, "below_conduction_band_eV": null}]}, "structure": {"cell": {"a": 7.704, "b": 6.544, "c": 6.316}, "sites": [["Cu", "4b", 0.2495, 0.1698, 0], ["Hg", "2a", 0, 0.3448, 0.4947], ["Ge", "2a", 0, 0.6776, 0.0033], ["S", "2a", 0, 0.3432, 0.091], ["S", "2a", 0, 0.7088, 0.6479], ["S", "4b", 0.2297, 0.8446, 0.1382]], "relaxed_in": "r²SCAN", "starting_structure": "a calculated one from the Materials Project"}, "ground_state": {"method": "r²SCAN", "program": "our DFT code", "energy_above_hull_meV_per_atom": 1, "magnetic_order": "none"}, "notes_on_the_results": {"notes": ["Charges from +3 to +1 were calculated, in a supercell of 64 atoms whose images lie 11.9 Å apart. There, at one mean-value k-point, away from Γ, VASP relaxed eleven defect structures with PBEsol, and then, with r²SCAN, the best at each charge that the defect held. A relaxation stops, often at its first step in the second functional, once it is predicted to gain under 4 meV more in the first or 8 meV in the second, and that gain is counted. One that runs out of steps may have up to 50 meV left. The size correction (after Kumagai and Oba) uses a static permittivity of 11.6 to 15.2 by axis, from our DFT code's perturbation theory with r²SCAN. That functional gives this crystal a direct gap of only 0.36 eV, so the permittivity is a rough one, from a coarse k-mesh that avoids the points of high symmetry.", "VASP then ran HSE06 on three of the defect's structures and on the perfect cell, with the atoms held. Those are the states that were stable in r²SCAN or might become so, and the hybrid hasn't tested any other charge. The valence-band top is the perfect cell's highest level, moved by r²SCAN's step from its k-point to the true top, and the gap of 1.2 eV is HSE06's by our DFT code. These values leave out spin–orbit coupling, which narrows the ground state's gap by 0.02 eV.", "The study in r²SCAN has these doubts. No charge more negative than +1 was calculated. The defect may rearrange again to take more carriers, so which of those are stable isn't known. The hybrid ran only on its structures, so a level beside a charge of 0 isn't settled here either.", "As the Fermi level rises through the gap, the defect's charge seems to go from +3 to +1, then 0. (+3/+1) lies 0.17 eV above the valence-band top and 1.02 eV below the conduction-band bottom. It takes more than one electron at once (negative U), and there the charge +2 lies 0.11 eV higher. (+1/0) is shallow: no supercell had that charge, and a hydrogen-like model with a calculated band mass of 0.13 free-electron masses binds it by roughly 0.01 eV. No negative state was found to be stable in the gap.", "Counting from the valence-band top, the study from r²SCAN's energies, in the same gap, has (+3/+1) at 0.24 eV; (+1/0) shallow, about 0.01 eV from the conduction-band bottom by a hydrogen-like model. Not all of that study's levels are settled.", "At a charge of +3, it has 4 S at 2.26 to 2.29 Å, where Cu had 4 S at 2.30 Å. At a charge of +1, it has 4 S at 2.51 to 2.62 Å, where Cu had 4 S at 2.30 Å.", "No run was made at a charge of 0, so a deeper state there isn't ruled out. No run was made at a negative charge, since the search stops where PBEsol shows no level of the defect's own for more electrons, so such a state isn't ruled out. That near the valence-band top, and at so high a charge, (+3/+1) may not lie in the gap at all, given the error of the correction for the cell's size.", "Another form of this crystal is 2 meV per atom lower, so this one may be unstable to a distortion that this supercell can't hold."]}, "run_times": {"this_property": ["Our DFT code, r²SCAN single point (16 atoms, 36 k-points): 14 s on 4 vCPUs (AMD EPYC).", "Our DFT code, HSE06 single point with band energies (16 atoms, 54 k-points, bands at 1 k-point): 3.7 min on 16 vCPUs (AMD EPYC).", "Our DFT code, r²SCAN single point with band energies (16 atoms, 64 k-points, bands at 4 k-points): 24 s on 4 vCPUs (AMD EPYC).", "Our DFT code, r²SCAN DFPT permittivity and Born charges with their ground state (16 atoms, 36 k-points): 5.1 min on 16 vCPUs (AMD EPYC).", "Our DFT code, r²SCAN DFPT Γ-point phonons with their ground state (16 atoms, 36 k-points): 39 min on 16 vCPUs (AMD EPYC).", "pydefect, finite-size charge corrections, 17 runs: 1 to 3 s each on 4 vCPUs, summing to 37 s.", "Its runs, timed or not, include those on the perfect crystal, and the semilocal search for the defect's structures."]}}